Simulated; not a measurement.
{"film": "amorphous In–Ga oxide (In:Ga = 1:2)", "defect": "an oxygen vacancy", "method": "Plane-wave PAW DFT in VASP 6.6.1, with the potentials In_d, Ga_d_GW, Zn, O and H, at 450 eV, in a periodic amorphous cell of about 72 metal atoms, made self-consistent at the one k-point (¼, ¼, ¼). Each run begins with a rough one in PBEsol, which in a charged cell gives a BRMIX warning, as it starts from neutral atoms. Every run is a single point at a structure that r²SCAN relaxed in our DFT code, in a cell that a learned potential had quenched. A defect's structure is a minimum from a search about one site. It needn't be the lowest there, nor its charge the stable one. The cell has one defect for about 100 O, and a uniform background cancels any charge. Its O are matched to the perfect film's by the least movement, which also names any vacant site, and a distance from the defect is from the nearest of that site and its H. r²SCAN and LAK are meta-GGAs, and HSE06 is a screened hybrid. A shift is a core electron's binding energy, as XPS sees it, less its element's mean in the perfect cell. An initial-state shift has no hole, and is that of the depth of r²SCAN's 1s level, for the metals too. A shift with the hole comes from the cost in total energy of taking an electron from one atom's O 1s, In 3d, Ga 2p or Zn 2p shell and out of the cell, while the valence electrons relax, without spin, and the atoms and the other core electrons are held. That cost less the 1s level's depth is set against its mean over eight O, or two atoms of that metal, drawn at random from the perfect cell, and the difference is added to the initial-state shift. A defect's cell is aligned with the perfect one on the levels of the half of the atoms that lie furthest from the defect. The atoms described are any hydroxyl's O, the nearest metal to any H on metal and, where electrons are trapped, the nearby metal or pair of metals whose spheres gain most s electrons in r²SCAN. Beside an H, those must also match the metals that hold the electrons in our DFT code. If that leaves no O or no metal, the most changed one is added, which is that within 4 Å whose 1s level the defect moves most, up or down. In, Ga and Zn count as bonded to O within 2.65, 2.35 and 2.5 Å, and to H within 2.45, 2.2 and 2.25, and H to O within 1.3.", "film's_making": "The film is modelled by 8 cubic, periodic and stoichiometric cells of 180 atoms, with no surface and no hydrogen of their own. A learned potential cooled each from a melt, at 10 K/ps from 1,900 to 700 K, at no pressure. r²SCAN relaxed the cells to zero pressure, though a cube keeps a shear stress of about 1 GPa, and aged them: it put a vacancy (neutral, and +2) or a proton at each O, or a hydride beside each metal atom, relaxed, undid that and relaxed again, and kept any form that was over 0.04 eV lower with no O–O or metal–metal bond. A wider search can still find lower ones. A sputtered or ALD film isn't made so, and its structure may differ.", "known_errors": "An initial-state shift can have the wrong sign beside a defect: in our first 450 or so defects, r²SCAN's hole added 0.4 to 1.0 eV at a hydroxyl, and took 0.3 to 1.0 eV from a metal with trapped electrons, 0.2 ± 0.1 from a hydride's metal and 0.1 ± 0.2 from an O beside a vacancy. Beside a charged defect that was alone, with no free carriers, the shifts would be roughly 0.2 eV higher for each positive charge and lower for each negative one, which can be 100% of them, and that isn't added. The few drawn atoms leave the zero of the shifts with a hole unsure by about 0.04 eV, or 8% of a shift of 0.5 eV. In five defects' cells, a cutoff of 600 eV or four k-points moved r²SCAN's shifts by at most 0.01 eV, or 2% of their mean size. Between gases, such shifts were within about 5% of those of PySCF with all electrons, though each metal had only two or three gases. No larger cell was tried, and no second code has repeated a film.", "lab_check": "Against hydroxyls' measured O 1s shifts in eight crystalline hydroxides and oxyhydroxides, r²SCAN's were 14% (0.16 eV) off on average, mostly too small, which passes our bar of 25%. LAK's and HSE06's were 12% off. In amorphous InGaZnO₄, ZnGa₂O₄ and ZnAl₂O₄, seven separations of O 1s from a metal's line, less the same in that metal's own oxide, were 92% (0.23 eV) off in r²SCAN, which misses that bar, though the sources themselves scatter by 0.1 to 0.3 eV. The shifts of metal–metal bonds in GaSe and InSe had the right sign and were 33% too small, but are too few for a test. No shift at a vacancy or a hydride was checked.", "series": "XPS shifts: oxygen vacancies in amorphous In–Ga oxide (In:Ga = 1:2)", "cell": {"name": "cell 1, site 165", "atoms_with_no_defect": "In24 Ga48 O108", "side_Å": 13.02, "film's_density_g/cm³": 5.82}, "charge": "0", "metals_about_the_vacant_site_in_the_perfect_film": "InGa2", "atoms_within_4_Å_of_the_defect_or_described_below,_by_their_numbers_in_this_cell,_xyz_in_Å": "the vacant site: 0.00 0.00 0.00; Ga 36: -0.97 -0.67 1.07; Ga 59: 0.07 1.72 0.28; In 17: -0.21 -0.12 -2.21; O 84: 0.17 1.86 -1.68; O 97: 0.82 1.50 1.99; O 100: -2.32 -1.34 -0.06; O 147: -2.01 0.53 2.16; O 109: -1.74 2.49 0.04; O 141: 2.08 -0.41 -2.30; O 129: -0.30 -2.24 -2.21; O 102: 3.16 -0.18 0.19; O 156: 1.84 -2.67 0.19; In 1: 2.45 0.24 2.22; O 163: 1.35 -1.41 2.74; O 120: -1.21 -2.09 2.34; Ga 34: 2.84 -1.67 -1.14; O 76: 1.17 3.37 0.22; O 142: -2.20 0.22 -2.83; Ga 40: -3.03 1.77 1.21; Ga 30: 0.69 -3.63 -1.03; In 19: -3.66 -0.37 -1.38", "atoms": [{"line": "O 1s of atom 147", "is": "the most changed O within 4 Å", "neighbours_(and_how_many_O_each_metal_has)": "Ga at 1.83 Å (4 O), Ga at 1.86 Å (4 O), Ga at 1.94 Å (3 O)", "from_the_defect_Å": 3.0, "in_the_perfect_film": "Ga at 1.84 Å (4 O), Ga at 1.87 Å (4 O), Ga at 1.88 Å (4 O)", "moved_from_there_Å": 0.11, "initial-state_shift_in_r²SCAN_eV": 0.14, "of_which_the_change_from_the_perfect_film_eV": -0.24, "shift_with_the_hole_eV": {"r²SCAN": 0.29, "LAK": 0.28, "HSE06": 0.27}}, {"line": "Ga 2p of atom 36", "is": "a metal with a share of the trapped electrons", "neighbours": "O at 1.89, 1.92 and 1.94 Å; nearest metal Ga at 2.72 Å", "from_the_defect_Å": 1.59, "in_the_perfect_film": "O at 1.84, 1.84, 1.86 and 1.87 Å; nearest metal In at 2.88 Å", "moved_from_there_Å": 0.31, "s_electrons_gained_in_r²SCAN": 0.11, "initial-state_shift_in_r²SCAN_eV": -0.13, "of_which_the_change_from_the_perfect_film_eV": 0.01, "shift_with_the_hole_eV": {"r²SCAN": -0.81, "LAK": -0.81, "HSE06": -0.87}}, {"line": "Ga 2p of atom 59", "is": "a metal with a share of the trapped electrons", "neighbours": "O at 1.88, 1.97, 1.98 and 1.99 Å; nearest metal Ga at 2.72 Å", "from_the_defect_Å": 1.74, "in_the_perfect_film": "O at 1.88, 1.88, 1.91, 1.96 and 2.07 Å; nearest metal Ga at 2.97 Å", "moved_from_there_Å": 0.13, "s_electrons_gained_in_r²SCAN": 0.05, "initial-state_shift_in_r²SCAN_eV": 0.34, "of_which_the_change_from_the_perfect_film_eV": 0.23, "shift_with_the_hole_eV": {"r²SCAN": -0.21, "LAK": -0.2, "HSE06": -0.25}}], "other_atoms_within_4_Å": {"columns": "the atom (and its neighbours), its distance from the defect in Å, its initial-state shift in r²SCAN, and the change in that from the perfect film, in eV", "rows": ["In 17 (5 O, was 6 O) 2.22 0.10 0.39", "O 84 (In2Ga2) 2.51 0.20 0.18", "O 97 (InGa2) 2.62 -0.20 0.01", "O 100 (In2Ga) 2.68 -0.69 -0.09", "O 109 (Ga3) 3.03 0.58 -0.06", "O 141 (InGa2) 3.13 -0.21 -0.02", "O 129 (InGa3) 3.16 0.15 0.13", "O 102 (InGa2) 3.17 0.16 -0.03", "O 156 (Ga3) 3.25 0.34 0.07", "In 1 (5 O) 3.31 0.14 -0.14", "O 163 (InGa2) 3.36 0.01 -0.11", "O 120 (InGa2) 3.36 -0.60 -0.07", "Ga 34 (5 O) 3.49 0.23 0.04", "O 76 (InGa3) 3.58 -0.18 -0.04", "O 142 (In2Ga) 3.59 -0.81 0.01", "Ga 40 (4 O) 3.71 0.17 -0.10", "Ga 30 (5 O) 3.84 0.09 0.09", "In 19 (6 O) 3.93 -0.53 -0.03"]}, "initial-state_shifts_in_r²SCAN_of_the_cell's_107_O": {"mean_change_from_the_perfect_film_of_the_13_within_4_Å_eV": -0.02, "greatest_eV": {"here": 0.65, "at_the_same_sites_in_the_perfect_film": 0.63}, "number_over_+0.8_eV": {"here": 0, "at_the_same_sites_in_the_perfect_film": 0}}, "mean_seconds_for_one_hole_on_16_vCPUs,_with_the_last_two_starting_from_r²SCAN's_orbitals": {"the start in PBEsol": 260, "r²SCAN": 430, "LAK": 540, "HSE06": 2757}, "run_times": ["r²SCAN ground state, with core levels and field gradients, in VASP, 2 runs (179 to 180 atoms): 461 to 533 s each on 16 vCPUs (AMD EPYC, Intel Xeon).", "single points with a core hole in r²SCAN, then LAK, then HSE06, in VASP, 3 runs (179 atoms): 3,015 to 4,483 s each on 16 vCPUs (AMD EPYC).", "LAK ground state, with core levels and field gradients, in VASP (179 atoms): 826 s on 16 vCPUs (Intel Xeon).", "HSE06 ground state, with core levels and field gradients, in VASP (179 atoms): 2,448 s on 16 vCPUs (AMD EPYC)."]}